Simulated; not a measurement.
{"material": "amorphous La₀.₇Zr₀.₃O₁.₆₅ on monolayer WS₂", "family": "amorphous insulators on monolayer channels", "design": {"channel": "WS2", "host": "La", "guest": "Zr", "share": 0.3, "nitrogen": 0}, "what": "one periodic stack of partly crystallised La₀.₇Zr₀.₃O₁.₆₅ and monolayer WS₂, with two interfaces", "formula": "La28W12Zr12H8O70S24", "method": "A stack is periodic, with one perfect trigonal prismatic sheet of 12 formula units between the two faces of a film of the insulator. The film was melted and quenched alone by the learned potential PET-MAD, with every mass set to 25 u, and four hydrogens on each face, which extra anions balance (two H₂O in an oxide). Restraints kept it within 21 Å, the anions apart, and each hydrogen on an anion near its face. That potential, with D3's dispersion, laid the sheet on the film and set the stack's height. Then r²SCAN+rVV10 relaxed its atoms for up to about eight steps at Γ, and r²SCAN at one other k-point lined up the sheet and the film's middle by the potentials at their atoms. The insulator's edges are medians over 6 cells of the glass alone, which PET-MAD quenched and r²SCAN relaxed. They are from PBE0 with 1/ε∞ of exact exchange, in one snapshot of PET-MAD's zero-point and 300 K vibrations. The sheet is cut from the 2H crystal, as r²SCAN+rVV10 relaxes that. Its edges are the free sheet's in HSE06, each moved as spin–orbit coupling moves r²SCAN's. The code is our DFT code, but for the crystal, the spin–orbit shifts and the glass's ε∞, which are VASP's.", "check_against_measurements": {"summary": "This method failed its check, against 20 barriers for holes by photoemission on MoS₂ and WS₂ of one or more layers. A change of insulator was 1.31 eV off (root mean square), where 0.5 was allowed and predicting no change gives 1.28. The values were 1.0 eV off, and the worst, one each of TiO₂ and ZnO, 2.5 eV. Three changes of channel on silica were 0.95 eV off, against 0.57. Six conduction edges by internal photoemission were from 0.4 eV too low to 1.4 eV too high. These figures are from before hydrogen was tethered to the anions in the melt. The channel's gap, which the barrier for electrons subtracts, is unchecked, as are the density, the permittivity and the bonds.", "properties": {}}, "caveats": ["The barriers rest on the dipoles of the film's faces, which the potential and the assumed amount of hydrogen set, and the standard errors leave that out. The potential feels no long-range field, and nothing keeps a film unpolarised. So a stack's barriers are for the film's middle, between faces whose own can differ by 2 eV. An insulator that is grown on a sheet may meet it quite differently, and its screening of the sheet's gap isn't included.", "A stack has a gap if r²SCAN gives it over 0.3 eV at its one k-point. The others are averaged in, and the mean is unsound if they are the majority.", "By our own rule, a cell is partly crystallised if its cations' strongest Bragg peak is over half a perfect crystal's. Glassy ones have 0.15 to 0.4 of it, and some lie between.", "The hybrid's gaps of these glasses can miss those of real films by about 2 eV either way. Silica's is 9.9 eV against a measured 8.9 (Afanas'ev and Stesmans, 2000).", "The quick quench leaves defects in some films, such as molecules of water, or silicon with under four anions."], "caution": "Some of these results are doubtful; see the notes after them.", "this_stack": {"electron_barrier_ev": 3.187, "hole_barrier_ev": 0.19, "r2scan_gap_at_one_k_point_ev": 1.399}, "mean_of_all_stacks": {"electron_barrier_ev": 3.221, "hole_barrier_ev": 0.154, "percent_with_a_gap": 100.0}, "partly_crystallised": true, "strongest_bragg_peak_of_the_cations": 0.546, "closest_pair_across_without_hydrogen": {"atoms": "S–O", "angstrom": 2.73}, "hydrogens_on_no_anion": 0, "oxygens_with_two_or_more_hydrogens": 0, "quench_ps": 15.0, "structure_from_learned_potential": {"lattice_angstrom": [[10.97, 0.0, 0.0], [-5.485, 9.5, 0.0], [0.0, 0.0, 24.128]], "sites_fractional": [["W", 0.1337, 0.6622, 0.0578], ["S", 0.7992, 0.3253, 0.9982], ["S", 0.8014, 0.3296, 0.1242], ["W", 0.3011, 0.9956, 0.0581], ["S", 0.9668, 0.6623, 0.9931], ["S", 0.9685, 0.665, 0.1228], ["W", 0.1356, 0.1636, 0.0577], ["S", 0.802, 0.8305, 0.9916], ["S", 0.8018, 0.8331, 0.1198], ["W", 0.3011, 0.4962, 0.0583], ["S", 0.9705, 0.1667, 0.9923], ["S", 0.9684, 0.1615, 0.1222], ["W", 0.4687, 0.8309, 0.0573], ["S", 0.1342, 0.4956, 0.9935], ["S", 0.1367, 0.4984, 0.1237], ["W", 0.469, 0.3296, 0.0584], ["S", 0.135, 0.9968, 0.9931], ["S", 0.1345, 0.9961, 0.1225], ["W", 0.6357, 0.6636, 0.0565], ["S", 0.3036, 0.3302, 0.9937], ["S", 0.3024, 0.3302, 0.1229], ["W", 0.8025, 0.9985, 0.0562], ["S", 0.4667, 0.6629, 0.9929], ["S", 0.4701, 0.6652, 0.121], ["W", 0.6319, 0.1591, 0.0598], ["S", 0.3003, 0.8283, 0.9929], ["S", 0.3005, 0.8287, 0.1222], ["W", 0.8013, 0.4974, 0.059], ["S", 0.4689, 0.1625, 0.9937], ["S", 0.4657, 0.1611, 0.1235], ["W", 0.9681, 0.8299, 0.0572], ["S", 0.6357, 0.4946, 0.9927], ["S", 0.6347, 0.4985, 0.1221], ["W", 0.9707, 0.33, 0.0593], ["S", 0.6341, 0.9971, 0.9926], ["S", 0.6356, 0.9938, 0.1231], ["O", 0.0912, 0.7811, 0.3159], ["O", 0.6398, 0.6778, 0.5636], ["La", 0.7426, 0.1864, 0.4646], ["O", 0.852, 0.5148, 0.4201], ["La", 0.2511, 0.7025, 0.3014], ["La", 0.1401, 0.728, 0.7424], ["O", 0.2617, 0.4528, 0.4595], ["Zr", 0.5369, 0.0307, 0.7908], ["La", 0.7485, 0.5804, 0.501], ["O", 0.9508, 0.9848, 0.5755], ["Zr", 0.4328, 0.5584, 0.3924], ["La", 0.8887, 0.2324, 0.3251], ["La", 0.3005, 0.3198, 0.2688], ["O", 0.8558, 0.7886, 0.851], ["La", 0.7597, 0.4493, 0.718], ["La", 0.4001, 0.6043, 0.5338], ["O", 0.2716, 0.8646, 0.6201], ["O", 0.5074, 0.7284, 0.4493], ["O", 0.507, 0.461, 0.3345], ["O", 0.4301, 0.8634, 0.2407], ["La", 0.4335, 0.365, 0.8216], ["La", 0.991, 0.3582, 0.8283], ["O", 0.9715, 0.2851, 0.4192], ["La", 0.0818, 0.5328, 0.4494], ["La", 0.5973, 0.3454, 0.3833], ["O", 0.0617, 0.2388, 0.6516], ["O", 0.2985, 0.1164, 0.2922], ["Zr", 0.0166, 0.9185, 0.5054], ["O", 0.1363, 0.0624, 0.8412], ["O", 0.9351, 0.5259, 0.7858], ["Zr", 0.3446, 0.9043, 0.5421], ["O", 0.8844, 0.948, 0.7389], ["O", 0.4884, 0.9938, 0.4708], ["O", 0.289, 0.2415, 0.742], ["O", 0.0349, 0.2369, 0.7649], ["La", 0.0434, 0.594, 0.603], ["O", 0.9573, 0.6554, 0.6798], ["O", 0.7678, 0.7078, 0.3335], ["O", 0.4367, 0.1143, 0.5745], ["La", 0.0344, 0.2373, 0.5632], ["O", 0.5267, 0.3298, 0.2376], ["La", 0.4621, 0.8226, 0.6672], ["O", 0.7801, 0.1095, 0.5482], ["La", 0.2065, 0.9877, 0.3729], ["La", 0.5933, 0.7989, 0.2434], ["O", 0.7218, 0.9071, 0.643], ["O", 0.5067, 0.8526, 0.5661], ["O", 0.7714, 0.706, 0.2196], ["O", 0.2264, 0.6845, 0.526], ["O", 0.9775, 0.8161, 0.4209], ["La", 0.2376, 0.434, 0.7079], ["O", 0.7779, 0.4876, 0.3061], ["O", 0.0562, 0.2661, 0.2505], ["La", 0.6788, 0.2515, 0.5961], ["La", 0.2711, 0.9774, 0.8773], ["O", 0.6244, 0.3075, 0.4831], ["Zr", 0.6389, 0.5248, 0.2645], ["O", 0.2665, 0.6964, 0.3966], ["Zr", 0.4765, 0.8742, 0.4058], ["O", 0.5394, 0.3348, 0.6677], ["La", 0.3821, 0.2325, 0.5062], ["La", 0.3584, 0.0929, 0.6744], ["Zr", 0.0937, 0.0839, 0.7643], ["La", 0.6815, 0.7336, 0.775], ["Zr", 0.8874, 0.614, 0.8476], ["O", 0.1859, 0.5503, 0.7862], ["O", 0.8112, 0.873, 0.4853], ["O", 0.1155, 0.1463, 0.4894], ["O", 0.8616, 0.3522, 0.6588], ["O", 0.2243, 0.9673, 0.4949], ["O", 0.3906, 0.9466, 0.3464], ["O", 0.1233, 0.9534, 0.7104], ["O", 0.244, 0.4108, 0.3511], ["O", 0.6968, 0.5228, 0.8061], ["Zr", 0.5607, 0.5103, 0.6274], ["Zr", 0.7185, 0.8983, 0.5604], ["O", 0.6921, 0.0192, 0.3963], ["O", 0.7186, 0.4818, 0.5865], ["O", 0.8009, 0.9965, 0.2847], ["O", 0.5525, 0.6227, 0.8703], ["O", 0.433, 0.5913, 0.646], ["O", 0.4343, 0.9069, 0.8572], ["La", 0.3735, 0.6672, 0.8419], ["O", 0.9601, 0.4045, 0.532], ["O", 0.7466, 0.1846, 0.7854], ["O", 0.4359, 0.5416, 0.7731], ["O", 0.7006, 0.6317, 0.6899], ["O", 0.8804, 0.4548, 0.8921], ["Zr", 0.9108, 0.6543, 0.355], ["O", 0.3901, 0.3914, 0.5701], ["O", 0.2033, 0.6168, 0.6723], ["La", 0.8045, 0.8908, 0.3874], ["O", 0.5912, 0.0869, 0.6753], ["O", 0.3269, 0.2234, 0.4095], ["O", 0.9686, 0.7461, 0.5503], ["O", 0.6675, 0.2101, 0.3291], ["La", 0.9133, 0.8374, 0.655], ["O", 0.4531, 0.1534, 0.8213], ["O", 0.2313, 0.4065, 0.8693], ["O", 0.5485, 0.5046, 0.4437], ["O", 0.0335, 0.0896, 0.3655], ["O", 0.0137, 0.4951, 0.3232], ["O", 0.5014, 0.7365, 0.3395], ["O", 0.4764, 0.5615, 0.2397], ["O", 0.5583, 0.8557, 0.7671], ["O", 0.0971, 0.7634, 0.8432], ["La", 0.8293, 0.1287, 0.701], ["La", 0.4867, 0.0992, 0.2638], ["Zr", 0.1514, 0.2574, 0.4141], ["O", 0.3651, 0.9307, 0.7393], ["H", 0.0226, 0.2483, 0.2127], ["H", 0.8696, 0.7575, 0.2291], ["H", 0.8891, 0.02, 0.267], ["H", 0.9314, 0.4842, 0.3025], ["H", 0.2271, 0.3736, 0.9066], ["H", 0.8354, 0.4104, 0.9267], ["H", 0.9391, 0.8807, 0.8553], ["H", 0.6152, 0.6584, 0.9015]]}, "structure_after_r2scan": {"lattice_angstrom": [[10.97, 0.0, 0.0], [-5.485, 9.5, 0.0], [0.0, 0.0, 24.128]], "sites_fractional": [["W", 0.0842, 0.6585, 0.0572], ["S", 0.7472, 0.3222, 0.9959], ["S", 0.7513, 0.3259, 0.1246], ["W", 0.2497, 0.9917, 0.0583], ["S", 0.9161, 0.6579, 0.9925], ["S", 0.9196, 0.6602, 0.1225], ["W", 0.0841, 0.1581, 0.0586], ["S", 0.7509, 0.8258, 0.9918], ["S", 0.7509, 0.8287, 0.1208], ["W", 0.2515, 0.4934, 0.0592], ["S", 0.92, 0.1617, 0.9925], ["S", 0.9161, 0.1577, 0.1227], ["W", 0.418, 0.8264, 0.0577], ["S", 0.0854, 0.4913, 0.9932], ["S", 0.0843, 0.4938, 0.1237], ["W", 0.4193, 0.3261, 0.0597], ["S", 0.0843, 0.9928, 0.9927], ["S", 0.0828, 0.9907, 0.1236], ["W", 0.5839, 0.6591, 0.0573], ["S", 0.2525, 0.3255, 0.9954], ["S", 0.2515, 0.3256, 0.1244], ["W", 0.7507, 0.9939, 0.0563], ["S", 0.4161, 0.6585, 0.9926], ["S", 0.4193, 0.6615, 0.1231], ["W", 0.5828, 0.1575, 0.0598], ["S", 0.2513, 0.8262, 0.9926], ["S", 0.2504, 0.8246, 0.1229], ["W", 0.7505, 0.4924, 0.0588], ["S", 0.418, 0.1595, 0.994], ["S", 0.4152, 0.1566, 0.1245], ["W", 0.9178, 0.8257, 0.0574], ["S", 0.5838, 0.4906, 0.9932], ["S", 0.5858, 0.4953, 0.1235], ["W", 0.9182, 0.3262, 0.0586], ["S", 0.5832, 0.9941, 0.9926], ["S", 0.5854, 0.9908, 0.1233], ["O", 0.1043, 0.7809, 0.3155], ["O", 0.6601, 0.6822, 0.5656], ["La", 0.758, 0.1969, 0.4638], ["O", 0.858, 0.512, 0.4188], ["La", 0.2643, 0.7043, 0.3029], ["La", 0.1555, 0.7213, 0.7403], ["O", 0.2694, 0.449, 0.4616], ["Zr", 0.5718, 0.0453, 0.7893], ["La", 0.7607, 0.5826, 0.5], ["O", 0.9636, 0.9857, 0.5736], ["Zr", 0.4414, 0.566, 0.3926], ["La", 0.9004, 0.2325, 0.3263], ["La", 0.3114, 0.3242, 0.2704], ["O", 0.8822, 0.7892, 0.8542], ["La", 0.7741, 0.4485, 0.72], ["La", 0.4167, 0.603, 0.5337], ["O", 0.3021, 0.8657, 0.6262], ["O", 0.5277, 0.7374, 0.4503], ["O", 0.5187, 0.4676, 0.3321], ["O", 0.4379, 0.8626, 0.2385], ["La", 0.4568, 0.3739, 0.8205], ["La", 0.016, 0.3621, 0.8272], ["O", 0.9869, 0.2885, 0.4193], ["La", 0.0962, 0.5357, 0.449], ["La", 0.6053, 0.3508, 0.3835], ["O", 0.0795, 0.2475, 0.6475], ["O", 0.3092, 0.1177, 0.291], ["Zr", 0.0308, 0.9168, 0.5051], ["O", 0.1453, 0.0536, 0.8388], ["O", 0.9521, 0.5255, 0.7871], ["Zr", 0.3606, 0.9024, 0.5454], ["O", 0.9005, 0.9489, 0.7381], ["O", 0.4993, 0.9957, 0.472], ["O", 0.3101, 0.2407, 0.7429], ["O", 0.0569, 0.2396, 0.7624], ["La", 0.0503, 0.5873, 0.602], ["O", 0.9706, 0.6531, 0.6796], ["O", 0.7852, 0.7106, 0.3282], ["O", 0.4529, 0.1122, 0.5772], ["La", 0.0457, 0.2379, 0.5595], ["O", 0.5402, 0.3313, 0.2346], ["La", 0.4805, 0.8137, 0.6673], ["O", 0.7919, 0.1095, 0.5456], ["La", 0.2141, 0.989, 0.372], ["La", 0.6037, 0.7985, 0.2471], ["O", 0.7361, 0.9146, 0.6421], ["O", 0.5216, 0.8516, 0.5664], ["O", 0.7781, 0.7054, 0.2145], ["O", 0.2392, 0.6838, 0.5269], ["O", 0.9909, 0.8126, 0.4195], ["La", 0.2558, 0.433, 0.7068], ["O", 0.7921, 0.4874, 0.3014], ["O", 0.0698, 0.2786, 0.2494], ["La", 0.6937, 0.2625, 0.593], ["La", 0.3003, 0.9763, 0.8624], ["O", 0.6341, 0.313, 0.4849], ["Zr", 0.651, 0.5253, 0.2632], ["O", 0.2962, 0.6821, 0.3957], ["Zr", 0.4949, 0.8811, 0.4074], ["O", 0.5605, 0.3352, 0.6655], ["La", 0.3915, 0.2239, 0.5069], ["La", 0.3791, 0.0922, 0.6802], ["Zr", 0.1099, 0.0835, 0.762], ["La", 0.7048, 0.7393, 0.7768], ["Zr", 0.9078, 0.611, 0.8503], ["O", 0.2059, 0.5498, 0.7835], ["O", 0.8236, 0.8645, 0.4849], ["O", 0.129, 0.1431, 0.4875], ["O", 0.8658, 0.3441, 0.6585], ["O", 0.2378, 0.9637, 0.4979], ["O", 0.3972, 0.9406, 0.3479], ["O", 0.1379, 0.9585, 0.7052], ["O", 0.2554, 0.4122, 0.3512], ["O", 0.7167, 0.5272, 0.8095], ["Zr", 0.5814, 0.5134, 0.6272], ["Zr", 0.7336, 0.9001, 0.5589], ["O", 0.7075, 0.0224, 0.3971], ["O", 0.7459, 0.4921, 0.5875], ["O", 0.8161, 0.0008, 0.2813], ["O", 0.5755, 0.6424, 0.8736], ["O", 0.4478, 0.5886, 0.6435], ["O", 0.479, 0.9226, 0.8613], ["La", 0.397, 0.6817, 0.8384], ["O", 0.9617, 0.4024, 0.5293], ["O", 0.7827, 0.1943, 0.7884], ["O", 0.46, 0.5477, 0.7712], ["O", 0.7152, 0.6326, 0.6914], ["O", 0.8843, 0.4411, 0.8972], ["Zr", 0.9225, 0.6518, 0.353], ["O", 0.4212, 0.3972, 0.5673], ["O", 0.213, 0.6077, 0.6703], ["La", 0.8123, 0.8856, 0.388], ["O", 0.5909, 0.0757, 0.6982], ["O", 0.3403, 0.2255, 0.408], ["O", 0.9857, 0.7478, 0.5506], ["O", 0.6774, 0.2099, 0.3308], ["La", 0.927, 0.8351, 0.6531], ["O", 0.5039, 0.18, 0.8225], ["O", 0.2578, 0.4153, 0.8688], ["O", 0.5605, 0.514, 0.4415], ["O", 0.0435, 0.0912, 0.3649], ["O", 0.0268, 0.5006, 0.3276], ["O", 0.528, 0.7456, 0.3395], ["O", 0.4842, 0.5609, 0.2358], ["O", 0.5694, 0.8531, 0.767], ["O", 0.1182, 0.7451, 0.8499], ["La", 0.8506, 0.1329, 0.7001], ["La", 0.4965, 0.0986, 0.266], ["Zr", 0.1648, 0.2588, 0.4139], ["O", 0.3536, 0.9378, 0.7637], ["H", 0.0253, 0.2437, 0.214], ["H", 0.8704, 0.7614, 0.2305], ["H", 0.9076, 0.0173, 0.27], ["H", 0.9456, 0.484, 0.3046], ["H", 0.2563, 0.383, 0.9061], ["H", 0.7889, 0.3613, 0.898], ["H", 0.9685, 0.8806, 0.8557], ["H", 0.6577, 0.689, 0.8968]]}, "definitions": "The barrier for holes is the channel's valence edge less the insulator's, and that for electrons is the insulator's conduction edge less the channel's. By our own rule, the glass's valence edge passes over one filled level for every 20 anions, which in oxides usually puts it 0.2 to 0.7 eV under the highest, and with nitrogen can put it further. Its conduction edge passes over up to as many empty levels that are spread over fewer than ten atoms.", "notes_on_the_results": {"caveats": ["Half or more of this design's stacks partly crystallised, so its mean barriers aren't those of a wholly amorphous insulator."]}, "run_times": ["r²SCAN and HSE06 on the channel in our DFT code, 2 runs (3 to 12 atoms): 22 to 28 s each on 16 vCPUs (AMD EPYC, Intel Xeon).", "melt, quench and vibrations of the glass with PET-MAD, 6 runs (98 atoms): 1,840 to 1,894 s each on 4 vCPUs (AMD EPYC).", "r²SCAN relaxation of the glass in our DFT code, 6 runs (98 atoms): 285 to 915 s each on 16 vCPUs (AMD EPYC, Intel Xeon).", "levels of the glass in our DFT code, once with HSE06 and twice with dielectric-dependent PBE0, 6 runs (98 atoms): 290 to 583 s each on 16 vCPUs (AMD EPYC).", "melt and quench of the film with PET-MAD, 16 runs (118 atoms): 759 to 1,712 s each on 4 vCPUs (AMD EPYC, Intel Xeon).", "relaxation of the sheet on the film with PET-MAD and D3, 16 runs (154 atoms): 319 to 630 s each on 4 vCPUs (AMD EPYC, Intel Xeon).", "r²SCAN+rVV10 relaxation of the stack in our DFT code, 16 runs (154 atoms): 95 to 404 s each on 16 vCPUs (AMD EPYC, Intel Xeon)."]}